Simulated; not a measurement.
{"formula": "AuSn2P", "space_group": "R-3m", "property": "plasma frequency and Fermi velocity", "method": {"name": "r²SCAN", "program": "The DFT code and BoltzTraP2 26.3.1", "known_error": "In our tests on 28 metals, its plasma frequencies missed the measured ones by 13% in the median and were mostly too high, most of all in the magnets Fe and FeSn, at 1.7 and 2.6 times the measured."}, "notes": ["BoltzTraP2 interpolated the bands from 266 irreducible k-points. The sums over the Fermi surface are at 300 K, without spin–orbit coupling. The plasma frequency is Drude's, unscreened. All electrons are taken to have one mean free path λ, which isn't calculated. Correlations that make electrons heavier are left out."], "structure": {"cell": {"a": 3.847, "c": 20.741}, "sites": [["Au", "3a", 0, 0, 0], ["Sn", "6c", 0, 0, 0.2466], ["P", "3b", 0, 0, 0.5]], "relaxed_in": "r²SCAN", "starting_structure": "a calculated one from the Alexandria database"}, "values": {"plasma_frequency_eV": 7.17, "rms_fermi_velocity_1e5_m_per_s": 12.2, "resistivity_times_mean_free_path_1e-16_ohm_m2": 12.2, "lowest_plasma_frequency_eV": 7.06, "highest_plasma_frequency_eV": 7.38, "resistivity_times_mean_free_path_along_best_axis_1e-16_ohm_m2": 11.6, "resistivity_times_mean_free_path_along_worst_axis_1e-16_ohm_m2": 12.6}, "ground_state": {"method": "r²SCAN", "program": "dft", "energy_above_hull_meV_per_atom": 35, "magnetic_order": "none"}, "notes_on_the_results": {"notes": ["The plasma frequency is 7.06 eV in the ab plane and 7.38 along c, with a root mean square of 7.17. On their own k-mesh, these sums have 0.29 states per eV and atom at the Fermi level.", "The resistivity times λ is 12.6 × 10⁻¹⁶ Ω m² in the ab plane and 11.6 along c, with a harmonic mean of 12.2."]}, "run_times": {"this_property": ["r²SCAN single point with band energies, 3 runs (4 atoms, 500 k-points): from 9 s (bands at 98 k-points) to 11 s (bands at 320 k-points) on 4 vCPUs (AMD EPYC), summing to 31 s.", "BoltzTraP2, band interpolation and Boltzmann transport, 2 runs (4 atoms, 4 bands): 14 s (98 irreducible k-points) and 14 s (266 irreducible k-points) on 4 vCPUs (AMD EPYC).", "Together these used 3.9 vCPU-minutes."]}}